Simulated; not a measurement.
{"formula": "BaSi2O5", "space_group": "C2/c", "property": "surface energy and band edges", "of": {"face": "(0 0 1)", "termination": "half a plane of Ba, with O at 0.67 Å beneath it as cut"}, "method": {"name": "r²SCAN on a slab, with HSE06 for the band edges that are marked so", "program": "dft", "known_error": "In our tests on ten faces, ionisation energies were on average 0.4 eV off in HSE06 and 0.8 in r²SCAN, and up to 1.1 and 1.7 too low (MgO), and seven faces' affinities 0.3 and 0.4 eV off on average, and up to 0.9 and 1.2; the surface energy is untested."}, "notes": ["Those differ slightly, which adds to the error of any difference between the runs, and can by itself fail a check.", "The band edges are the crystal's own, and leave out the face's states in the gap.", "The cut leaves half of one plane on each side, and a face that ends in a whole plane can have very different values.", "The cut breaks 18.5 Ba–O (2.75 to 3.07 Å) bonds per nm², for the two new faces together.", "The slab is bare and stoichiometric. A learned potential (PET-OMat) chose its cut and starting positions, from which r²SCAN relaxed it, with its middle held. A reconstruction may have been missed.", "The remaining notes are on the crystal's structure and ground state.", "The gap in r²SCAN is typically 20 to 30% too narrow, by our tests."], "caution": "Some of these results are doubtful; see the notes after them.", "structure": {"cell": {"a": 23.231, "b": 4.657, "c": 13.655, "beta": 97.53}, "sites": [["Ba", "4a", 0, 0, 0], ["Ba", "8f", 0.1638, 0.4523, 0.4362], ["Si", "8f", 0.0664, 0.1069, 0.7711], ["Si", "8f", 0.1022, 0.4116, 0.1504], ["Si", "8f", 0.237, 0.3758, 0.1795], ["O", "4e", 0, 0.77, 0.25], ["O", "8f", 0.0705, 0.4665, 0.5498], ["O", "8f", 0.0693, 0.1217, 0.1807], ["O", "8f", 0.0864, 0.0064, 0.3789], ["O", "8f", 0.1077, 0.3792, 0.7476], ["O", "8f", 0.1687, 0.322, 0.1355], ["O", "8f", 0.2297, 0.0072, 0.9061], ["O", "8f", 0.2369, 0.4354, 0.7806]], "relaxed_in": "r²SCAN", "starting_structure": "a measured one from the Crystallography Open Database", "slab": {"atoms": 192, "thickness_A": 27.1, "surface_cell": {"a": 9.31, "b": 11.85, "gamma": 101.3}}}, "values": {"surface_energy_J_per_m2": 0.69, "ionisation_energy_eV": 5.22, "electron_affinity_eV": -0.26, "ionisation_energy_hse06_eV": 6.0, "electron_affinity_hse06_eV": -0.58, "gap_at_face_eV": 4.11, "filled_surface_states_above_valence_top_eV": 0.39, "empty_surface_states_below_conduction_bottom_eV": 0.97, "tensile_surface_stress_averaged_over_directions_N_per_m": -0.3, "outer_atoms_move_out_from_slab_middle_A": {"Ba": -0.21}}, "ground_state": {"method": "r²SCAN", "program": "dft", "energy_above_hull_meV_per_atom": 0, "magnetic_order": "none"}, "notes_on_the_results": {"notes": ["The lowest of the face's empty states lies only 0.72 eV under the vacuum level, and so may reach well outside the face."]}, "run_times": {"this_property": ["The learned potential PET-OMat, first guess at the structure, which DFT may not use (48 atoms): 16 s on 4 vCPUs (AMD EPYC).", "The learned potential PET-OMat, screening and relaxations of candidate slabs, 4 runs: from 3.1 min (at most 128 atoms, 1 face) to 14 min (at most 200 atoms, 9 faces) on 16 vCPUs (Intel Xeon), summing to 29 min.", "r²SCAN relaxation in a fixed cell, 7 runs (cell with vacuum): from 29 s (48 atoms, 8 k-points, 8 steps) to 6.6 min (144 atoms, 16 k-points, 10 steps) on 16 vCPUs (AMD EPYC), summing to 17 min.", "r²SCAN single point, 12 runs: from 8 s (48 atoms, 3 k-points, cell with vacuum) to 4.5 min (144 atoms, 36 k-points, cell with vacuum) on 16 vCPUs (AMD EPYC), summing to 15 min.", "r²SCAN single point with band energies, 3 runs (cell with vacuum): from 95 s (96 atoms, 10 k-points, bands at 22 k-points) to 6.0 min (144 atoms, 36 k-points, bands at 14 k-points) on 16 vCPUs (AMD EPYC), summing to 11 min.", "r²SCAN single point with band energies (48 atoms, 10 k-points, bands at 1 k-point): 22 s on 4 vCPUs (AMD EPYC).", "HSE06 single point (48 atoms, 10 k-points): 28 s on 32 vCPUs (AMD EPYC).", "HSE06 single point, 2 runs (96 atoms, cell with vacuum): 2.2 h (4 k-points) and 4.8 h (5 k-points) on 32 vCPUs (AMD EPYC).", "HSE06 single point (48 atoms, 3 k-points, cell with vacuum): 6.3 min on 16 vCPUs (AMD EPYC).", "Together these used 245 vCPU-hours.", "These runs were for 3 cuts of its faces together."]}}